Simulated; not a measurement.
{"formula": "Sr3Th2PuN6", "space_group": "C2/m", "property": "refractive index and optical absorption", "method": {"name": "r²SCAN by independent particles, moved to HSE06's gap, without excitons, local fields, phonons or spin–orbit coupling", "program": "dft", "known_error": "We have no test on magnets, and in our tests on 54 other crystals with direct gaps over 1.2 eV, it missed the refractive index measured below the gap by 3% on average."}, "notes": ["In a magnet one shift for all transitions is crude, and those within an ion's own shell, which colour many such crystals, are missing. With Pu, spin–orbit coupling could lower the edge by anything from almost nothing to about 1.2 eV, and no value from this spectrum is corrected for that. If p, d or f levels of Pu form a band edge, spin–orbit coupling mixes them, which can brighten a weak or forbidden transition, though not one that parity forbids, and can shrink the spread between polarisations. r²SCAN misplaces the f levels of Pu, so the transitions from or to them are unreliable.", "Spin–orbit coupling, which is left out, splits a partly filled f shell, and may change the gap and this spectrum markedly.", "The onsets share the error of HSE06's gap. We have no test on such magnets, and in our tests on four magnetic dioxides of actinides HSE06 missed the measured gap by 0.3 eV on average.", "Coordinates of k are in the reciprocal axes of the conventional cell.", "The remaining notes are on the crystal's structure and ground state.", "A partly filled 5f shell has several states in r²SCAN, and a calculation can end in one that is up to 0.1 eV per atom above the lowest, with another gap and another ranking of the magnetic orders.", "r²SCAN puts the filled 5f levels of plutonium too high and the empty ones too low, so the real gap may be much wider than r²SCAN's.", "r²SCAN can choose the wrong magnetic order, or give one to a crystal that really has none."], "caution": "The crystal's structure or ground state is in some doubt; see the notes after the results.", "structure": {"cell": {"a": 6.37, "b": 11.036, "c": 6.416, "beta": 109.38}, "sites": [["Sr", "2a", 0, 0, 0], ["Sr", "4g", 0, 0.3361, 0], ["Th", "4h", 0, 0.1659, 0.5], ["Pu", "2d", 0, 0.5, 0.5], ["N", "4i", 0.2409, 0, 0.7113], ["N", "8j", 0.2303, 0.3383, 0.707]], "relaxed_in": "r²SCAN", "starting_structure": "a calculated one from the Alexandria database"}, "values": {"refractive_index_at_long_wavelengths": 2.67, "electronic_permittivity": 7.11, "refractive_index_at_589_nm": 2.82, "refractive_index_at_589_nm_by_polarisation": {"at 51° from c": 2.63, "at 32° from a": 2.77, "along b": 3.03}, "birefringence_at_long_wavelengths": 0.285, "birefringence_at_589_nm": 0.398, "abbe_number": null, "onset_of_direct_absorption_at_1_per_μm_eV": 1.44, "onset_above_band_gap_eV": 0.01, "onset_of_direct_absorption_at_10_per_μm_eV": 2.25, "direct_absorption_at_589_nm_per_μm": 8.2, "efficiency_of_an_ideal_solar_cell_0.5_μm_thick_by_direct_absorption_percent": 32.4}, "ground_state": {"method": "r²SCAN", "program": "dft", "energy_above_hull_meV_per_atom": 18, "magnetic_order": "ferromagnetic", "kind_of_order_is_decided_in_this_method": false}, "notes_on_the_results": {"notes": ["Every transition is moved up by 0.72 eV, which makes the least direct gap 1.43 eV, as in HSE06. That is also its band gap.", "The transition across r²SCAN's least direct gap, at the zone-boundary point k = (0.5, 0.5, −0.5), is weak: its Kane energy 2|p|²/m is 0.64 eV, as a mean over polarisations. No transition at that point up to 3.0 eV higher has a mean Kane energy of 1 eV.", "Some polarisation reaches 1 per μm at 1.43 eV, and at 1.66 eV all of them do, a spread of 0.23 eV. The first polarisation lies at 7° from a and the last nearly perpendicular to the ab plane, 87° apart.", "Up to 8 eV, the mean ε₂, smoothed by 0.1 eV, has a peak of 5.6 at 6.1 eV.", "Light of 589 nm lies above the direct gap, so the index there is the real part of a complex one, which we haven't tested and which can change fast with the wavelength. The mean index doesn't rise from 656 nm to 486, where it is 2.85 and 2.74, so it has no Abbe number.", "Sunlight (AM1.5G) offers 31.6 mA/cm² above the band gap of 1.43 eV, of which a film 500 nm thick on a mirror, with no reflection at its front, absorbs 31.0. With only the radiative loss of a perfect absorber with that gap, a film's efficiency would be 32.4%.", "The remaining notes are on the crystal's structure and ground state.", "The ground state's moments on plutonium are the spins alone, without the orbital moments that spin–orbit coupling brings. The real moments on plutonium, and their order, may be quite different, or they may vanish.", "The magnetic order is undecided, since the lowest states are too close to rank with confidence.", "The gap depends on the order: in r²SCAN and on the same k-points, another state, with opposed spins and no net moment, has a gap that is 0.27 eV wider."]}, "run_times": {"this_property": ["HSE06 single point with band energies, 2 runs (12 atoms, 36 k-points, bands at 4 k-points, spin-polarised): 6.8 to 8.2 min each on 16 vCPUs (Intel Xeon).", "PBEsol+U single point, 2 runs (12 atoms, 18 k-points, spin-polarised): 12 to 19 s each on 4 vCPUs (Intel Xeon).", "PBEsol+U search for the lowest filling of the orbitals (12 atoms, 18 k-points, spin-polarised, light settings): 2.6 min on 4 vCPUs (Intel Xeon).", "r²SCAN single point with independent-particle optics, 2 runs (12 atoms, 192 k-points, spin-polarised): 2.1 min (1 k-point for the optics, 68 empty bands) and 15 min (94 empty bands, k·p interpolation between the k-points) on 16 vCPUs (Intel Xeon).", "Together these used 8.7 vCPU-hours."]}}